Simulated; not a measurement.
{"film": "amorphous Ga–Zn oxide (Ga:Zn = 1:1)", "defect": "an oxygen vacancy", "method": "Plane-wave PAW DFT in VASP 6.6.1, with the potentials In_d, Ga_d_GW, Zn, O and H, at 450 eV, in a periodic amorphous cell of about 72 metal atoms, made self-consistent at the one k-point (¼, ¼, ¼). Each run begins with a rough one in PBEsol, which in a charged cell gives a BRMIX warning, as it starts from neutral atoms. Every run is a single point at a structure that r²SCAN relaxed in our DFT code, in a cell that a learned potential had quenched. A defect's structure is a minimum from a search about one site. It needn't be the lowest there, nor its charge the stable one. The cell has one defect for about 100 O, and a uniform background cancels any charge. Its O are matched to the perfect film's by the least movement, which also names any vacant site, and a distance from the defect is from the nearest of that site and its H. r²SCAN and LAK are meta-GGAs, and HSE06 is a screened hybrid. A hyperfine coupling, as ESR or ENDOR sees it, is between the cell's one unpaired electron and a nucleus, with the atoms at rest, scalar relativity and no spin–orbit coupling. It has an isotropic (Fermi contact) part and a dipolar one, and its principal values include both. The core's polarisation is included for O, and left out for the metals. The nuclear g-factors are 5.586 for ¹H, −0.758 for ¹⁷O, 1.231 for ¹¹⁵In, 1.344 for ⁶⁹Ga and 0.350 for ⁶⁷Zn, from PySCF's table. An atom's spin is that within its own sphere, so the atoms' spins add up to less than one, and H's small sphere holds only about 37% of a neutral H atom's. The spread is the share of the atoms over which the spin lies, by the participation ratio of their spins' sizes. The pattern's standard deviation is that in field of all the ESR lines together, resolved splittings included, from the couplings of all the cell's In, Ga and H, taken as those isotopes, over all directions, at a g of 2 and in a much greater field. It isn't one line's width, and where one nucleus gives most of it, ESR may see separate lines. In, Ga and Zn count as bonded to O within 2.65, 2.35 and 2.5 Å, and to H within 2.45, 2.2 and 2.25, and H to O within 1.3.", "film's_making": "The film is modelled by 8 cubic, periodic and stoichiometric cells of 162 atoms, with no surface and no hydrogen of their own. A learned potential cooled each from a melt, at 10 K/ps from 1,900 to 700 K, at no pressure. r²SCAN relaxed the cells to zero pressure, though a cube keeps a shear stress of about 1 GPa, and aged them: it put a vacancy (neutral, and +2) or a proton at each O, or a hydride beside each metal atom, relaxed, undid that and relaxed again, and kept any form that was over 0.04 eV lower with no O–O or metal–metal bond. A wider search can still find lower ones. A sputtered or ALD film isn't made so, and its structure may differ.", "known_errors": "Such a form is almost never the stable one, and many sites have none. Of about 2,100, 99% lay over the mean of the two neighbouring charges in HSE06, and a neutral H atom by 1.7 to 3.2 eV. In eight small radicals in r²SCAN, each element's largest principal values were on average within 3% of those of PySCF with all electrons. In another, whose spin lies in a p orbital of O, r²SCAN's isotropic part there was 50% too large, and HSE06's 4%. At a Zn with spin in its d shell, the core's term that is left out can exceed the isotropic coupling. In six defects' cells in r²SCAN, four k-points moved the largest isotropic coupling by at most 3%, though in three the gap closed, so a larger cell, which wasn't tried, might not hold the electron so. LAK's and HSE06's values are at r²SCAN's structure, and would differ at their own. No second code has repeated a film.", "lab_check": "Against the largest principal values at ten nuclei, of interstitial Zn in ZnSe, H in CaF₂, muonium in MgO and the radicals ZnH, GaO and InO, HSE06's median miss was 5%, with eight within 30%, which passes our bars of 15% and three quarters. r²SCAN's was 5%, and LAK's 6%. But the only Ga and In among them, in GaO and InO, were 46 and 68% too small in HSE06, 30 and 44% in r²SCAN, and 10 and 12% in LAK. We found no measured coupling of a vacancy, or in a film.", "series": "Hyperfine couplings: oxygen vacancies in amorphous Ga–Zn oxide (Ga:Zn = 1:1)", "cell": {"name": "cell 7, site 82", "atoms_with_no_defect": "Ga36 Zn36 O90", "side_Å": 12.69, "film's_density_g/cm³": 5.17}, "charge": "+1", "metals_about_the_vacant_site_in_the_perfect_film": "GaZn2", "atoms_within_4_Å_of_the_defect_or_described_below,_by_their_numbers_in_this_cell,_xyz_in_Å": "the vacant site: 0.00 0.00 0.00; Ga 2: -0.91 -0.12 1.55; Zn 47: -1.44 0.47 -1.43; Zn 52: 1.60 1.50 0.38; O 150: 0.01 1.50 1.74; O 83: 2.48 0.69 -1.22; O 121: 0.93 -1.50 -2.25; Ga 33: 1.24 0.34 -2.55; O 104: -0.24 1.40 -2.53; O 131: -2.37 -1.20 1.31; O 97: -0.33 -3.16 -0.22; Ga 15: 1.32 -2.81 -1.02; O 117: -0.27 -0.68 3.19; O 147: 0.76 3.26 -0.05; Ga 31: -0.83 3.08 1.01; Zn 57: -2.77 -1.91 -0.41; O 76: -2.38 -1.08 -2.19; O 144: -2.59 2.13 1.52; O 74: -3.12 1.39 -1.39; O 91: 2.73 -2.60 0.16; Ga 7: -3.71 -1.60 2.50; Zn 67: -0.89 2.78 -3.73", "about_this_form": ["A wider search in r²SCAN has since found a lower form at this site and charge."], "electrons": "one more than O²⁻, OH⁻, H⁻ and H₂ need", "spin's_spread": {"r²SCAN": 0.05, "LAK": 0.051, "HSE06": 0.044}, "atom_with_the_most_spin_in_its_sphere": {"r²SCAN": "Ga 2", "LAK": "Ga 2", "HSE06": "Ga 2"}, "nuclei,_which_are_any_H_and_the_atoms_with_the_most_spin_or_contact_density": [{"nucleus": "⁶⁹Ga of atom 2", "neighbours": "O at 1.83, 1.85 and 1.87 Å; nearest metal Zn at 2.88 Å", "from_the_defect_Å": 1.8, "in_the_perfect_film": "O at 1.83, 1.84, 1.86 and 1.89 Å; nearest metal Zn at 2.87 Å", "moved_from_there_Å": 0.16, "spin_in_s,_p_and_d": {"r²SCAN": "0.057 0.059 0.019", "LAK": "0.056 0.055 0.018", "HSE06": "0.059 0.060 0.021"}, "isotropic_coupling_MHz": {"r²SCAN": 1114, "LAK": 1090, "HSE06": 1127}, "principal_values_MHz": {"r²SCAN": [1069, 1078, 1194], "LAK": [1044, 1050, 1175], "HSE06": [1082, 1089, 1210]}}, {"nucleus": "¹⁷O of atom 150", "neighbours_(and_how_many_O_each_metal_has)": "Ga at 1.87 Å (3 O), Ga at 1.93 Å (5 O), Zn at 2.10 Å (4 O), Zn at 2.21 Å (5 O)", "from_the_defect_Å": 2.3, "in_the_perfect_film": "Ga at 1.88 Å (5 O), Ga at 1.89 Å (4 O), Zn at 1.95 Å (5 O), Zn at 2.47 Å (5 O)", "moved_from_there_Å": 0.47, "spin_in_s,_p_and_d": {"r²SCAN": "0.009 0.089 0.000", "LAK": "0.009 0.094 0.000", "HSE06": "0.009 0.088 0.000"}, "isotropic_coupling_MHz": {"r²SCAN": -77, "LAK": -80, "HSE06": -79}, "principal_values_MHz": {"r²SCAN": [-59, -59, -113], "LAK": [-62, -63, -114], "HSE06": [-60, -61, -115]}}, {"nucleus": "⁶⁷Zn of atom 47", "neighbours": "O at 1.87, 1.92 and 1.97 Å; nearest metal Ga at 2.90 Å", "from_the_defect_Å": 2.08, "in_the_perfect_film": "O at 1.91, 1.94, 1.94 and 2.04 Å; nearest metal Ga at 2.84 Å", "moved_from_there_Å": 0.16, "spin_in_s,_p_and_d": {"r²SCAN": "0.039 0.043 0.008", "LAK": "0.039 0.044 0.008", "HSE06": "0.040 0.044 0.006"}, "isotropic_coupling_MHz": {"r²SCAN": 175, "LAK": 169, "HSE06": 172}, "principal_values_MHz": {"r²SCAN": [165, 168, 191], "LAK": [159, 161, 187], "HSE06": [163, 165, 189]}}, {"nucleus": "¹⁷O of atom 131", "neighbours_(and_how_many_O_each_metal_has)": "Ga at 1.83 Å (3 O), Ga at 1.85 Å (4 O), Zn at 1.91 Å (4 O)", "from_the_defect_Å": 2.95, "in_the_perfect_film": "Ga at 1.83 Å (4 O), Ga at 1.86 Å (4 O), Zn at 1.91 Å (4 O)", "moved_from_there_Å": 0.14, "spin_in_s,_p_and_d": {"r²SCAN": "0.011 0.047 0.000", "LAK": "0.011 0.051 0.000", "HSE06": "0.012 0.045 0.000"}, "isotropic_coupling_MHz": {"r²SCAN": -105, "LAK": -104, "HSE06": -108}, "principal_values_MHz": {"r²SCAN": [-95, -96, -124], "LAK": [-95, -95, -123], "HSE06": [-98, -99, -128]}}, {"nucleus": "⁶⁹Ga of atom 7", "neighbours": "O at 1.81, 1.81, 1.85 and 1.86 Å; nearest metal Zn at 2.86 Å", "from_the_defect_Å": 4.75, "in_the_perfect_film": "O at 1.81, 1.82, 1.83 and 1.88 Å; nearest metal Zn at 2.87 Å", "moved_from_there_Å": 0.07, "spin_in_s,_p_and_d": {"r²SCAN": "0.006 0.008 0.002", "LAK": "0.005 0.008 0.002", "HSE06": "0.005 0.008 0.001"}, "isotropic_coupling_MHz": {"r²SCAN": 108, "LAK": 100, "HSE06": 99}, "principal_values_MHz": {"r²SCAN": [102, 103, 120], "LAK": [94, 94, 112], "HSE06": [93, 94, 111]}}, {"nucleus": "⁶⁷Zn of atom 67", "neighbours": "O at 1.94, 1.98, 2.06 and 2.10 Å; nearest metal Zn at 2.60 Å", "from_the_defect_Å": 4.74, "in_the_perfect_film": "O at 1.91, 1.98, 2.05 and 2.11 Å; nearest metal Zn at 2.60 Å", "moved_from_there_Å": 0.06, "spin_in_s,_p_and_d": {"r²SCAN": "0.002 0.001 0.001", "LAK": "0.002 0.001 0.001", "HSE06": "0.002 0.001 0.001"}, "isotropic_coupling_MHz": {"r²SCAN": 9.4, "LAK": 8.5, "HSE06": 8.0}, "principal_values_MHz": {"r²SCAN": [8.8, 9.2, 10.0], "LAK": [8.0, 8.4, 9.2], "HSE06": [7.6, 7.8, 8.6]}}], "ESR_pattern's_standard_deviation_mT": {"whole": {"r²SCAN": 44.8, "LAK": 43.8, "HSE06": 45.2}, "without_the_nucleus_that_adds_most": {"r²SCAN": 4.4, "LAK": 4.1, "HSE06": 4.1}}, "run_times": ["r²SCAN single point with spin, and hyperfine couplings, in VASP (161 atoms): 1,597 s on 16 vCPUs (AMD EPYC).", "LAK single point with spin, and hyperfine couplings, in VASP (161 atoms): 1,621 s on 16 vCPUs (AMD EPYC).", "HSE06 single point with spin, and hyperfine couplings, in VASP (161 atoms): 3,127 s on 32 vCPUs (AMD EPYC)."]}